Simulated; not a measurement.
{"fragment": "SiCl3", "formula": "SiCl3", "covered_by": "O*, 12 in the cell, or 8.9 a nm²", "face": "Mo₃Si(110)", "about": "Part of a network of reactions for the thermal atomic layer deposition of Mo3Si on itself. The slab was cut from the crystal at rev-vdW-DF2's lattice (a = 4.891 Å), and is 6.7 Å thick, with its lowest 44% of atoms held and Si outermost. In rev-vdW-DF2 it had the lowest surface energy of 15 endings of 5 low-index faces that aren't polar, each in its smallest cell, at chemical potentials midway between those of the film's equilibria with its two neighbouring solids. In rev-vdW-DF2's tests of this slab with Cl, CO and an adatom, a finer k-mesh than the energies' moved an energy of adsorption by up to 0.008 eV (0.5%), a wider cell (where the site was the same) by 0.005 eV (0.3%), and more held layers by 0.05 eV (3.1%), where the percentages are of those energies' mean size.", "method": "Plane-wave PAW DFT in our DFT code. rev-vdW-DF2 made the structures and vibrations, from starts that learned potentials proposed, and r²SCAN+rVV10, optB88-vdW and RPBE are single points on those structures. optB88-vdW is close kin to rev-vdW-DF2, so their agreement shows little. RPBE has no dispersion, so it binds large fragments too weakly, to the slab and to each other. A star marks what is adsorbed. Energies are electronic, with no zero-point energy unless they say so. PET-MAD ran with D3 dispersion. The slab is Mo48Si24, with its lowest 32 atoms held, in a cell of 1.35 nm² by 22.5 Å, with a dipole correction. Its k-mesh is 2×2 shifted for structures and 3×3 shifted for energies, which are extrapolated from a Gaussian smearing of 0.2 eV. Each energy had a search for lower electronic states. rev-vdW-DF2's also tested for a magnet, and the other methods have spin only where it found one. In a bond or a structure the slab's atoms are marked (s) and the layer's (l), and z is from the slab's highest atom under the layer alone. Atoms count as bonded within 1.22 times the sum of their covalent radii plus 0.1 Å, and hollows of different stacking aren't told apart. Wavenumbers are with the slab held still, so by the reduced mass the stretch of a bond to one of its atoms is too low, by up to about half where that atom is much the lighter. The layer is held still too, so the stretch of a heavy atom's bond to one of its light atoms can be several times too low. The layer's copies are spectators, and whatever the equation names is added to them. Every structure has that same count, which stay whole on the slab but are arranged anew, and its energy is taken against the layer alone, as its own search arranged it, which needn't be the lowest way. What is added can squeeze the spectators into the rest of a small cell, which can cost more than on a wide face at this coverage. Only a metal atom that is added, bare or in a complex, may bond to spectators, and not if one of its ligands is their like. Any other bond to one counts as another species, and so as another step. Whether such a layer would form, or last at a process's temperature, isn't tested here.", "the_layer_alone_in_rev-vdW-DF2": {"copies_by_their_bonds": {"O to 2 Mo and 1 Si": 12}}, "known_errors": ["Against 9 binding energies of H, O and small molecules on Ru, Rh and Ir, derived from measurements, the mean absolute error was 0.33 eV (29% of the mean size) in rev-vdW-DF2, 0.49 (43%) in r²SCAN+rVV10, 0.33 (29%) in optB88-vdW and 0.29 (25%) in RPBE. In rev-vdW-DF2, all of them were too strong. RPBE's error is mostly that of NH₃ and two alkanes, which it binds too weakly or not at all. In rev-vdW-DF2, 7 differences between them of over 0.2 eV (0.61 on average) were 25% off, and 100% had the right sign. So rev-vdW-DF2 missed our pass mark (0.2 eV and 25%, with differences under 50% off and 85% right in sign). Trends between faces are barely tested. No measured case had a halogen, a precursor or a large ligand, or was on Mo or a compound.", "That check is of clean faces. Among spectators only two values were checked, water's binding among O on Ru and CO's barrier to burning among O on Rh (with 0.44 of a layer, against the measured 0.5), and the mean absolute error was 0.18 eV (20% of the mean size) in rev-vdW-DF2, 0.33 (37%) in r²SCAN+rVV10, 0.18 (21%) in optB88-vdW and 0.27 (30%) in RPBE. These are too few for a pass.", "A lower arrangement may exist. A fragment that is no step's reactant has seldom had such a start.", "Of 161 random states and tops on covered faces, a search twice as long from another seed found one lower by over 0.1 eV for 29 (18%), by 1.12 eV at most, and only a higher one for 25. It found one for 1 of the 2 that had none.", "In 14 random cases with no spin in the narrower cells, VASP's r²SCAN+rVV10 gave the saddles' heights over their two ends within 0.008 eV of this program's on average (1.0% of their mean size), and 0.04 eV at worst."], "search": "The learned potential PET-MAD relaxed 64 starts, and then 32 changes to the lowest. Some were set aside, as it bonded to a spectator (9 starts); it broke up (4 starts). Another learned potential relaxed the lowest again. DFT relaxed 5 of the proposed structures.", "reaction": "3 HCl(g) + SiH4(g) → SiCl3* + 3.5 H2(g)", "its_energy_eV": {"covered": {"rev-vdW-DF2": -2.83, "r²SCAN+rVV10": -2.99, "optB88-vdW": -3.02, "RPBE": -1.71, "range": "1.31 eV, 50% of their mean size (0.19 eV without RPBE)", "signs": "agree"}, "clean": {"rev-vdW-DF2": -3.73, "r²SCAN+rVV10": -3.75, "optB88-vdW": -3.83, "RPBE": -2.56}}, "rise_from_the_clean_face_eV": {"rev-vdW-DF2": 0.9, "r²SCAN+rVV10": 0.77, "optB88-vdW": 0.81, "RPBE": 0.85, "range": "0.13 eV, 16% of their mean size (0.13 eV without RPBE)", "signs": "agree"}, "in_rev-vdW-DF2": {"bonded": "Si to 1 Si", "bonded_on_the_clean_face": "Si to 1 Mo; Cl to 1 Mo", "bonds_to_the_slab_Å": {"Si2–Si(s)": [2.38]}, "own_bonds_Å": {"Cl1–Si2": 2.05, "Si2–Cl3": 2.08, "Si2–Cl4": 2.05}, "bader_charge_e": -0.09, "bader_charges_e": {"Cl1": -0.7, "Si2": 2.03, "Cl3": -0.72, "Cl4": -0.7}, "work_function_eV": {"the_layer_alone": 5.59, "with_it": 5.75}, "wavenumbers_cm-1": "24 29 46 94 107 112 165 177 277 466 537 551", "to_the_nearest_spectators_Å": ["Cl4–O(l) 3.17", "Si2–O(l) 3.24", "Cl1–O(l) 3.35"], "structure_Å": "Cl1 0.00 0.00 3.17; Si2 -1.87 0.29 2.38; Cl3 -2.45 2.25 2.79; Cl4 -3.14 -0.96 3.39; Si(s) -2.12 -0.08 0.05; O(l) -4.91 -1.23 0.79; O(l) 0.39 1.59 0.46; O(l) 1.04 -1.61 0.42"}, "run_times": ["a search for a fragment's layers with the learned potential PET-MAD (104 atoms): 3,660 s on 16 vCPUs (AMD EPYC).", "anneals by molecular dynamics, and relaxations with a learned potential, and not DFT (84 atoms): 90 s on one shared H100.", "relaxations with a learned potential, and not DFT, 2 runs (84 to 88 atoms): 1 to 2 s each on one shared H100.", "rev-vdW-DF2 relaxation of a slab in our DFT code, 10 runs (84 to 88 atoms): 49 to 252 s each on 16 vCPUs (AMD EPYC, Intel Xeon).", "rev-vdW-DF2 single point on a slab in our DFT code, with a search for lower electronic states, 4 runs (84 to 88 atoms): 54 to 723 s each on 16 vCPUs (AMD EPYC, Intel Xeon).", "a search for a fragment's poses with the learned potential PET-MAD (76 atoms): 343 s on 16 vCPUs (AMD EPYC).", "a search for a fragment's poses among spectators with the learned potential PET-MAD (88 atoms): 329 s on 16 vCPUs (Intel Xeon).", "r²SCAN+rVV10 single point on a slab in our DFT code, with a search for lower electronic states, 2 runs (84 to 88 atoms): 188 to 275 s each on 16 vCPUs (AMD EPYC).", "optB88-vdW single point on a slab in our DFT code, with a search for lower electronic states, 2 runs (84 to 88 atoms): 55 to 63 s each on 16 vCPUs (AMD EPYC).", "RPBE single point on a slab in our DFT code, with a search for lower electronic states, 2 runs (84 to 88 atoms): 38 to 85 s each on 16 vCPUs (AMD EPYC, Intel Xeon).", "rev-vdW-DF2 force constants of an adsorbate by finite differences in our DFT code (88 atoms): 707 s on 16 vCPUs (Intel Xeon)."]}